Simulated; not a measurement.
{"title": "Diffusion of Ni through RhSi, by Rh vacancies", "series": ["Guests in RhSi, on the Rh site", "Ni in silicides, on a metal's site"], "method": "Plane-wave PAW DFT in our DFT code, in a neutral periodic cell of the ideal crystal, of fixed size, at 0 K, with no zero-point energy or spin–orbit coupling. The learned potential PET-OMat-S 1.0 proposed starting structures, and gives none of the values. r²SCAN relaxed them with quicker settings: a 2×2×2 k-mesh, a smearing of 0.2 eV, coarser grids, larger cores for a host's late metals, and plane waves that fade out around 390 eV. r²SCAN's energies are single points at those structures, on a 6×6×5 mesh (interpolated from a coarser one) with that cutoff at 510 eV and a search for lower electronic and magnetic states, and are extrapolated from a smearing of 0.1 eV to none. PBEsol, RPBE and optB86b-vdW gave single points on the coarse mesh, with spin only where r²SCAN has moments and with those structures stretched to each one's own lattice, and take r²SCAN's correction for the mesh.", "search": "The potential found 16 forms and tried 88 paths between them. r²SCAN then made 16 relaxations, screened the saddles that could matter by single points, and made 9 climbing-image elastic bands, from bent starts. No saddle's vibrations were calculated. The search allows one vacancy, within 5.2 Å of the guest, and at most one host atom on a wrong site, so it leaves out clusters of vacancies. This is diffusion through the perfect lattice, while in a real film grain boundaries are often much faster.", "definitions": "The migration barrier is the highest saddle of the lowest path found on which the guest can travel without end, over the defect's lowest form. The pair has to travel as a whole, so the vacancy must also get round the guest, or leave it and come back. A binding energy is positive where the two attract. The activation energies are the highest saddle over the lone guest on its site, with and without the cost of making the vacancy, and hold at low temperature while few guests are paired. But where a vacancy costs less than the binding energy, most guests on these sites are paired in equilibrium, so the one with equilibrium vacancies counts from the pair, and equals the migration barrier. Clusters aren't allowed for. A guest that prefers another sort of site has to pay that difference too. A removed host atom goes to a reservoir at either of two limits. Each is where the host meets that pure element (face-centred cubic Rh; diamond-cubic Si) or, if that comes first, where the other element's vacancies cost nothing. Each method has its own limits, which are named as in r²SCAN. These are outer bounds, which ignore antisites, the host's other compounds and any that the guest would form. A relaxation volume is by how much the defect would swell the crystal at a fixed shape (which the bulk modulus also assumes), and directions are on the conventional cell's three axes.", "known_errors": "Against measurements, the main method's activation energies with equilibrium vacancies, taken at a pure element's chemical potential or midway between the two and not at these records' narrower limits, were 51% off on average (2.25 eV, and at worst 101% too high, for Mo in MoSi₂) for 10 cases in TiC, ZrC, NbC, NiAl, MoSi₂, TiSi₂, CoSi₂ and TiN, and 9 were too high. That misses our mark for the values. The other functionals erred alike. The cell's size and the search's limits explain a part. The rest, which wasn't tested, is probably that real samples are off stoichiometry, and diffuse by clusters of defects or along boundaries. So diffusion in a real film may be many decades faster. The barrier wasn't checked apart from the other terms. In tests, a final mesh 1.6 times as dense moved 9 barriers by 0.01 eV on average (0.4% of their size, and 0.03 eV at most), and 21 vacancies' formation energies by 0.03 eV on average (1.4% of their size, and 0.13 eV at most). Cells of twice the size moved 14 barriers by 0.09 eV on average (3.0% of their size, and 0.39 eV at most), and 12 vacancies' formation energies by 0.07 eV on average (2.3% of their size, and 0.29 eV at most). VASP in our DFT code's place moved 7 barriers by 0.01 eV on average (0.3% of their size, and 0.02 eV at most), and 4 vacancies' formation energies by 0.01 eV on average (0.3% of their size, and 0.02 eV at most). The search can miss a lower path or form. Of 53 routes that a test searched again, twice as hard and with other potentials, 4 ended with a saddle or a resting form over 0.1 eV lower, and 2 with one that much higher, by up to 23% of the barrier. Binding energies are less sure in proportion. The denser mesh moved 7 of them by 0.03 eV on average (9% of their size, and 0.06 eV at most), and the larger cells moved 10 by 0.04 eV (10%, and 0.14 eV at most).", "host": {"name": "RhSi", "structure": "MnP type", "space_group": "Pnma (62)", "r²SCAN lattice constants, Å": [5.545, 3.092, 6.376], "r²SCAN bulk modulus, GPa": 218, "supercell": "96 sites, at least 11.26 Å from their images", "formation energy, eV per atom": {"r²SCAN": -0.85, "PBEsol": -0.89, "RPBE": -0.79, "optB86b-vdW": -0.78}, "r²SCAN mean Bader charges, e": {"Rh": -0.81, "Si": 0.81}, "r²SCAN chemical potentials, in eV from the pure elements'": {"Rh-rich": {"Rh": 0.0, "Si": -1.69}, "Si-rich": {"Rh": -1.69, "Si": 0.0}}}, "values": {"migration barrier, eV": {"r²SCAN": 2.78, "PBEsol": 2.83, "RPBE": 2.52, "optB86b-vdW": 2.58}, "vacancy's formation energy, eV": {"against pure Rh": {"r²SCAN": 2.96, "PBEsol": 2.87, "RPBE": 2.72, "optB86b-vdW": 2.73}, "Rh-rich": {"r²SCAN": 2.96, "PBEsol": 2.87, "RPBE": 2.72, "optB86b-vdW": 2.73}, "Si-rich": {"r²SCAN": 1.27, "PBEsol": 1.1, "RPBE": 1.14, "optB86b-vdW": 1.16}}, "activation energy with equilibrium vacancies, eV": {"Rh-rich": {"r²SCAN": 5.6, "PBEsol": 5.47, "RPBE": 5.09, "optB86b-vdW": 5.15}, "Si-rich": {"r²SCAN": 3.91, "PBEsol": 3.7, "RPBE": 3.51, "optB86b-vdW": 3.59}}, "binding energy of the lowest pair, eV": {"r²SCAN": 0.14, "PBEsol": 0.24, "RPBE": 0.15, "optB86b-vdW": 0.16}, "activation energy at a fixed concentration of vacancies, eV": {"r²SCAN": 2.64, "PBEsol": 2.59, "RPBE": 2.37, "optB86b-vdW": 2.42}, "r²SCAN binding energy of a pair 4.51 Å apart, partly with the quicker settings, eV": 0.0, "the path's highest hop that moves the guest": {"in which": "the guest moves 2.96 Å", "its top over the lowest pair, eV": {"r²SCAN": 2.78, "PBEsol": 2.8, "RPBE": 2.52, "optB86b-vdW": 2.58}}, "directions": "That barrier is for travel along [0 1 0] or any equivalent. A vacancy that goes further than 5.2 Å from the guest wasn't tried, and might open more directions at that barrier.", "migration barrier within the (0 0 1) plane or any equivalent (an upper bound), eV": {"r²SCAN": 3.22, "PBEsol": 3.24, "RPBE": 2.88, "optB86b-vdW": 3.03}, "migration barrier in all three dimensions (an upper bound), eV": {"r²SCAN": 3.35, "PBEsol": 3.41, "RPBE": 3.04, "optB86b-vdW": 3.13}, "agreement": "r²SCAN, PBEsol, RPBE and optB86b-vdW put the migration barrier from 2.52 to 2.83 eV, a spread of 11% of r²SCAN's value."}, "rates": {"about": "Each is log₁₀ of a rate in s⁻¹, as ν exp(−E/kT) with that functional's energy. ν is 4.8 THz, the frequency in a sine-shaped well of the limiting hop's r²SCAN height, length and mass. That leaves out the entropy and the number of equivalent hops, which can add two or more decades, and an error of 0.1 eV is 0.75 decades at 400 °C.", "one pair's passages over the highest saddle": {"100 °C": {"r²SCAN": -24.9, "PBEsol": -25.5, "RPBE": -21.3, "optB86b-vdW": -22.2}, "400 °C": {"r²SCAN": -8.1, "PBEsol": -8.5, "RPBE": -6.2, "optB86b-vdW": -6.6}, "800 °C": {"r²SCAN": -0.4, "PBEsol": -0.6, "RPBE": 0.9, "optB86b-vdW": 0.6}}}, "the lowest form, in r²SCAN": {"form": "The guest is on a site of Rh, 0.02 Å from its centre. Empty site: Rh (4.1 Å from the guest).", "guest's nearest atoms' distances, Å": {"Si": [2.36, 2.37, 2.37, 2.48, 2.48, 2.52], "Rh": [2.78, 2.8, 2.96, 2.97]}, "guest's Bader charge, e": -0.19, "guest's Bader volume, Å³": 12.0, "guest's moment, μB": 0.0, "relaxation volume, Å³": -8.4, "atoms around the guest (x y z from it, Å)": "Si -0.99 -1.53 1.50; Si -1.73 0.00 -1.62; Si -0.99 1.51 1.54; Si 1.72 -1.54 -0.88; Si 1.73 1.55 -0.88; Si 0.96 0.16 2.32; Rh -2.72 0.00 0.61; Rh 2.72 0.00 0.63; Rh -0.01 1.52 -2.54; Rh -0.01 -1.52 -2.55; Rh 0.01 3.13 0.01; Rh 0.01 -3.13 0.00"}, "the highest saddle, in r²SCAN": {"on a hop in which": "the guest moves 2.96 Å", "guest's nearest atoms' distances, Å": {"Si": [2.12, 2.23, 2.41, 2.72], "Rh": [2.52]}, "guest's Bader charge, e": -0.26, "guest's Bader volume, Å³": 14.1, "guest's moment, μB": 0.0, "relaxation volume, Å³": -2.5, "atoms around the guest (x y z from it, Å)": "Si 1.60 1.30 0.53; Si -2.16 -0.47 -0.35; Si 1.28 -1.99 0.46; Rh -0.41 -2.17 -1.23; Si 0.60 -0.39 -2.62; Rh -0.32 2.66 1.30; Rh 2.36 -0.47 1.95; Rh 2.34 1.08 -1.80; Si -1.36 1.02 2.79; Si -2.02 2.56 -0.37; Si 3.41 -0.49 -0.29"}, "path": {"about": "Energies here are r²SCAN's with the quicker settings, over form A, which is the lowest with the final ones. These hops can be repeated without end, and each round advances the guest by 1.55 Å along [0 1 0] on average.", "forms": {"A": {"energy, eV": 0.0, "form": "The guest is on a site of Rh, 0.02 Å from its centre. Empty site: Rh (4.1 Å from the guest)."}, "B": {"energy, eV": 0.24, "form": "The guest is on a site of Rh, 0.05 Å from its centre. Empty site: Rh (3.0 Å from the guest)."}}, "hops": [{"from": "B", "to": "B", "in which": "an atom of Rh moves 3.14 Å", "top, eV": 2.71}, {"from": "B", "to": "B", "in which": "the guest moves 2.96 Å", "top, eV": 2.72}]}, "run_times": ["r²SCAN relaxation of the perfect supercell, in our DFT code (96 atoms): 36 s on 16 vCPUs (AMD EPYC).", "r²SCAN single points at the full cutoff, on the fine mesh with a search for lower electronic states, and on the coarse mesh, in our DFT code, 11 runs (95 to 96 atoms): 31 to 84 s each on one H100.", "single points in PBEsol, RPBE, optB86b-vdW, in our DFT code, 4 runs (95 to 96 atoms): 10 to 38 s each on one H100.", "relaxations of a reference crystal or molecule in each functional, in our DFT code, 8 runs (1 to 8 atoms): 6 to 96 s each on 8 vCPUs (AMD EPYC, AMD EPYC 9755).", "a search for forms and paths with the learned potential PET-OMat-S 1.0, which only proposes structures (95 atoms): 499 s on 8 vCPUs (Intel Xeon).", "a stretch of the search for the lowest path, which is many r²SCAN relaxations and elastic bands, in our DFT code (95 atoms): 188 s on one H100.", "a search for single sites' forms with the learned potential PET-OMat-S 1.0, which only proposes structures, 2 runs (95 to 96 atoms): 125 to 259 s each on 4 vCPUs (AMD EPYC).", "r²SCAN relaxations of one site, in our DFT code, 2 runs (95 to 96 atoms): 76 to 101 s each on 8 vCPUs (AMD EPYC, AMD EPYC 9755)."]}